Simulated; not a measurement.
{"formula": "In2Sn2Se5", "space_group": "C2/m", "property": "Bader charges", "method": {"name": "r²SCAN+rVV10, with Bader's analysis of the density", "program": "our DFT code", "known_error": "In our tests on over 100 crystals, our DFT code's and VASP's mean charges of an element differed by 0.01 e in the median, and by about 0.3 e at most, in perchlorates, where our DFT code's match a calculation with all the electrons."}, "notes": ["Sites are numbered by element in the order of the structure's list, and are given only where an element's atoms differ by 0.05 e or more.", "A Bader charge is not an oxidation state: in a salt it's usually smaller, and in an alloy it also counts how the atoms share the space.", "Our own script averages the atoms' charges, and gives any maximum of the density on a bond between two like atoms of a non-metal or metalloid to those atoms.", "The values leave out spin–orbit coupling."], "caution": "The crystal's structure or ground state is in some doubt; see the notes after the results.", "values": {"mean_charges_e": {"In": 1.12, "Sn": 0.97, "Se": -0.83}, "charges_of_unlike_sites_e": {"Se1": -0.94, "Se2": -0.83, "Se3": -0.79}, "mean_basin_volumes_Å3": {"In": 22.2, "Sn": 24.2, "Se": 36.1}}, "structure": {"cell": {"a": 14.413, "b": 4.159, "c": 10.841, "beta": 122.74}, "sites": [["In", "4i", 0.2185, 0, 0.6082], ["Sn", "4i", 0.4076, 0, 0.0835], ["Se", "2a", 0, 0, 0], ["Se", "4i", 0.1993, 0, 0.8248], ["Se", "4i", 0.3865, 0, 0.5702]], "relaxed_in": "r²SCAN+rVV10", "starting_structure": "a calculated one from the Alexandria database"}, "ground_state": {"method": "r²SCAN+rVV10", "program": "our DFT code", "energy_above_hull_meV_per_atom": 116, "magnetic_order": "none"}, "notes_on_the_results": {"notes": ["The remaining notes are on the crystal's structure and ground state.", "In r²SCAN+rVV10, a gap as narrow as this crystal's is often half the real one, or less."]}, "run_times": {"this_property": ["Our DFT code, r²SCAN+rVV10 single point with Bader charges (9 atoms, 144 k-points): 48 s on 4 vCPUs (Intel Xeon)."]}}